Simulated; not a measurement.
{"formula": "ScTaSbO6", "space_group": "P4_2nm", "property": "band gap", "method": {"name": "HSE06, without phonons or spin–orbit coupling, but for the values that name the coupling", "program": "dft", "known_error": "In our tests HSE06 closed several narrow gaps, of up to 0.3 eV, and an optical one of 0.75 eV. A zero can also be false where the real crystal has a lower symmetry."}, "notes": ["The calculation keeps the crystal's symmetry, so it could miss a gap that needs orbitals or charges to order, or atoms to pair."], "caution": "The crystal's structure or ground state is in some doubt; see the notes after the results.", "values": {"band_gap_eV": 0.0, "band_gap_with_spin_orbit_eV": 0.0}, "structure": {"cell": {"a": 4.777, "c": 9.59}, "sites": [["Sc", "2a", 0, 0, 0], ["Ta", "2a", 0, 0, 0.3326], ["Sb", "2a", 0, 0, 0.6673], ["O", "4c", 0.193, 0.193, 0.1708], ["O", "4c", 0.1906, 0.1906, 0.4894], ["O", "4c", 0.2031, 0.2031, 0.8297]], "relaxed_in": "r²SCAN", "starting_structure": "a calculated one from the Alexandria database"}, "ground_state": {"method": "r²SCAN", "program": "dft", "energy_above_hull_meV_per_atom": 125, "band_gap_eV": 0.0, "band_gap_with_spin_orbit_eV": 0.0, "magnetic_order": "none"}, "notes_on_the_results": {"notes": ["When HSE06 is made self-consistent with spin–orbit coupling, any gap is still under 0.05 eV.", "The remaining notes are on the crystal's structure and ground state.", "By the formula's charges, its Sb has a partly filled s shell, so in the real crystal those ions may split into two valences and open a gap. In our tests BaBiO₃, SrBiO₃ and BiO₂ were metals with one Bi site, but had gaps in lower forms with two."]}, "run_times": {"this_property": ["HSE06 single point with band energies (18 atoms, 64 k-points, bands at 8 k-points): 38 s on 16 vCPUs (AMD EPYC).", "HSE06 single point (18 atoms, 64 k-points): 28 s on 16 vCPUs (AMD EPYC).", "HSE06+SOC single point (18 atoms, 64 k-points): 3.4 min on 16 vCPUs (AMD EPYC).", "Together these used 72 vCPU-minutes."]}}